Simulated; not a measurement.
{"formula": "La6Sb2As3Se", "space_group": "C2/m", "property": "relaxed structure and formation energy", "method": {"name": "r²SCAN+rVV10", "program": "dft"}, "notes": ["A learned potential took the relaxation's first steps, and DFT finished it. No distortion of lower symmetry was looked for, except any that an order of spins or orbitals brings, so the crystal may be unstable against one.", "The values with spin–orbit coupling rest on a further run, with no atom moved. All the others leave it out.", "The hull is built from a list of measured and predicted phases of these elements, in the same method. Most of those were relaxed by a learned potential and then loosely by DFT, which in a few left the potential's cell as it was.", "The states at the Fermi level are averaged over about 0.1 eV.", "A label such as La1 counts that element's sites, in the structure's order.", "The formation energy is relative to double hcp La, rhombohedral Sb, grey As and trigonal Se.", "Our list of phases has no other structure of this formula, so none was compared."], "structure": {"cell": {"a": 19.376, "b": 4.435, "c": 8.897, "beta": 103.57}, "sites": [["La", "4i", 0.1634, 0, 0.0916], ["La", "4i", 0.168, 0, 0.5735], ["La", "4i", 0.4963, 0, 0.7544], ["Sb", "4i", 0.3346, 0, 0.169], ["As", "2a", 0, 0, 0], ["As", "4i", 0.3338, 0, 0.6651], ["Se", "2c", 0, 0, 0.5]], "relaxed_in": "r²SCAN+rVV10", "before_relaxation": {"source": "a calculated one from the Alexandria database", "space_group": "C2/m", "cell": {"a": 19.417, "b": 4.444, "c": 8.926, "beta": 103.58}, "sites": [["La", "4i", 0.1632, 0, 0.0916], ["La", "4i", 0.1678, 0, 0.5731], ["La", "4i", 0.4962, 0, 0.7541], ["Sb", "4i", 0.3345, 0, 0.1689], ["As", "2a", 0, 0, 0], ["As", "4i", 0.3337, 0, 0.6654], ["Se", "2c", 0, 0, 0.5]]}}, "values": {"formation_energy_eV_per_atom": -1.818, "energy_above_hull_meV_per_atom": 18, "cohesive_energy_eV_per_atom": 5.39, "band_gap_eV": 0.0, "states_at_fermi_level_per_eV_per_atom": 0.22, "unenhanced_sommerfeld_coefficient_mJ_per_K2_per_mol_of_atoms": 0.51, "density_g_per_cm3": 6.17, "volume_Å3_per_atom": 30.96, "magnetic_order": "none", "formation_energy_with_spin_orbit_eV_per_atom": -1.821, "band_gap_with_spin_orbit_eV": 0.0, "states_at_fermi_level_with_spin_orbit_per_eV_per_atom": 0.22, "dimensions_of_bonding": 3, "is_polar": false, "nearest_neighbours_Å": {"La–As": 3.06, "La–Se": 3.17, "La–Sb": 3.19}, "neighbours": {"La1": "3 As (1 at 3.08 and 2 at 3.09 Å) and 3 Sb (2 at 3.21 and 1 at 3.23 Å)", "La2": "3 As (2 at 3.06 and 1 at 3.12 Å), 1 Se at 3.17 Å and 2 Sb at 3.20 Å [LaAs₃Se, with angles of 91, 93 and 177°]", "La3": "3 As (1 at 3.06 and 2 at 3.10 Å), 2 Se at 3.18 Å and 1 Sb at 3.19 Å", "Sb": "6 La at 3.19 to 3.23 Å [octahedron]", "As1 and As2": "6 La at 3.06 to 3.12 Å [AsLa₆ octahedron]", "Se": "6 La (2 at 3.17 and 4 at 3.18 Å) [SeLa₆ octahedron]"}, "lowest_mixture_of_other_formulas": [{"formula": "LaSb", "space_group": "Fm-3m", "share_of_atoms": 0.333, "formation_energy_eV_per_atom": -1.52, "structure_is_from": "the Materials Project"}, {"formula": "La3As2Se", "space_group": "Immm", "share_of_atoms": 0.333, "formation_energy_eV_per_atom": -2.037, "structure_is_from": "Alexandria"}, {"formula": "La6As5Se", "space_group": "C2/m", "share_of_atoms": 0.333, "formation_energy_eV_per_atom": -1.95, "structure_is_from": "Alexandria"}], "energy_above_that_mixture_meV_per_atom": 18}, "notes_on_the_results": {"notes": ["Through its 3 As, La1 shares edges with 3 La, and corners with 9 La (La–As–La 92 to 180°). Through its 3 As and 1 Se, La2 shares edges with 5 La, and corners with 10 La (La–As/Se–La 92 to 180°). Through its 3 As and 2 Se, La3 shares edges with 8 La, and corners with 9 La (La–As/Se–La 92 to 180°). That count leaves out Sb.", "No lower state came from starting with parallel spins."], "on_the_method": {"known_error": "On compounds with a large volume per atom in our tests, it missed measured formation enthalpies by 0.06 eV per atom and volumes by 1.7% on average. Its competing phases and elements may have used any of our builds. Put on one zero, their energies agreed within 0.13 meV per atom in nine of ten, but about one magnetic run in fifty ended in another state."}}, "run_times": {"relaxation_and_ground_state": ["The learned potential PET-MAD, first guess at the structure, which DFT may not use (12 atoms): 14 s on 4 vCPUs (Intel Xeon).", "r²SCAN+rVV10 single point (12 atoms, 24 k-points, spin-polarised): 22 s on 4 vCPUs (AMD EPYC).", "r²SCAN+rVV10 single point, 4 runs (12 atoms): from 9 s (96 k-points, light settings) to 19 s (288 k-points) on 16 vCPUs (AMD EPYC), summing to 58 s.", "r²SCAN+rVV10 relaxation (12 atoms, 120 k-points, 4 steps): 16 s on 16 vCPUs (AMD EPYC).", "r²SCAN+rVV10 single point with band energies (12 atoms, 135 k-points, bands at 196 k-points): 23 s on 16 vCPUs (AMD EPYC).", "r²SCAN+rVV10 single point with density of states (12 atoms, 80 k-points, 640-point k-mesh for the density of states): 23 s on 16 vCPUs (AMD EPYC).", "r²SCAN+rVV10+SOC single point with density of states (12 atoms, 80 k-points, 640-point k-mesh for the density of states): 1.9 min on 16 vCPUs (AMD EPYC).", "Together these used 65 vCPU-minutes."]}}